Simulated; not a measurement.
{"formula": "LaAgOTe", "space_group": "P4/nmm", "property": "point defect", "of": {"defect": "N on O's site"}, "method": {"name": "r²SCAN supercell at one k-point, searched from several starting structures in PBEsol, relaxed in VASP, given its energies by single points in our DFT code, corrected for its size, and set against HSE06's band edges", "program": "VASP 6.6.1 for the supercells' structures, with our DFT code for their energies, our DFT code for the band edges and the permittivity, and pydefect 0.10.1 for the correction", "known_error": "Twenty-four acceptors' levels were 0.26 eV from measured ones on average, and mostly too deep; formation energies were 0.5 eV off for Schottky and Frenkel pairs, nearly all in halides, and a like calculation of neutral oxygen vacancies was 0.8 eV off. All those tests but the oxygen vacancies' had VASP's energies for the supercells, and not our DFT code's. The cells weren't relaxed again in our DFT code, which would usually change the energies only slightly."}, "notes": ["Charges from +1 to −1 were calculated, in a supercell of 48 atoms whose images lie 9.5 Å apart. There, at one mean-value k-point, away from Γ, VASP relaxed ten defect structures with PBEsol, and then, with r²SCAN, the best at each charge that the defect held. A relaxation stops, often at its first step in the second functional, once it is predicted to gain under 4 meV more in the first or 8 meV in the second, and that gain is counted. One that runs out of steps may have up to 50 meV left. The size correction (after Kumagai and Oba) uses a static permittivity of 17 to 21 by axis.", "Only the nearest neighbours are listed, so longer bonds may be left out.", "The remaining notes are on the crystal's structure and ground state.", "r²SCAN puts Cu's and Ag's filled d levels too high, so such a compound's gap is typically 0.6 to 1.1 eV too narrow, and can close.", "With spin–orbit coupling a gap in r²SCAN is usually too narrow, so it needn't be nearer the real one than the gap without."], "caution": "Some of these results are doubtful; see the notes after them.", "values": {"host_band_gap_eV": 2.4, "stable_charges": [0, -1], "transition_levels": [{"charges": "0/-1", "above_valence_band_eV": 0.03, "below_conduction_band_eV": 2.37, "kind": "shallow acceptor"}], "formation_energy_with_fermi_level_at_valence_band_top_eV": {"0": 2.07, "-1": 2.1}, "formation_energy_with_fermi_level_in_mid_gap_eV": 0.9, "growth_for_these_energies": {"favours_the_defect": "most", "chemical_potentials_from_elements_at_0_K_eV": {"N": -1.03, "O": -3.9}, "in_equilibrium_with": ["elemental Ag", "N₂ gas at 1000 K and 1 bar", "solid La₂O₂Te from the Materials Project", "solid LaAgTe₂ from Alexandria"]}}, "structure": {"origin_choice": 2, "cell": {"a": 4.236, "c": 9.983}, "sites": [["Ag", "2a", 0.75, 0.25, 0], ["La", "2c", 0.25, 0.25, 0.3838], ["O", "2b", 0.75, 0.25, 0.5], ["Te", "2c", 0.25, 0.25, 0.802]], "relaxed_in": "r²SCAN", "starting_structure": "a calculated one, made by putting other elements into a structure from the Materials Project or the Crystallography Open Database and relaxing it with the learned potential PET-OMat"}, "ground_state": {"method": "r²SCAN", "program": "our DFT code", "energy_above_hull_meV_per_atom": 0, "magnetic_order": "none"}, "notes_on_the_results": {"notes": ["Aligned by the mean electrostatic potential, HSE06's valence-band top lies 0.30 eV below r²SCAN's, and its conduction-band bottom 0.08 eV above r²SCAN's, whose gap is 2.01 eV with the supercell's settings. These values leave out spin–orbit coupling, which narrows the ground state's gap by 0.23 eV. Unless it is said below, a deep level stays put while those edges move, so its depth changes by that edge's shift.", "The formation energies and levels are from single points in our DFT code with r²SCAN, at the same k-point, on the structures that VASP relaxed: the perfect cell's and the defect's at charges of +1 and −1. The elements' energies are our DFT code's too, as the chemical potentials are. The structures, the spins, the orbitals that decide which states count and the band masses are VASP's. So are r²SCAN's own gap and band edges above.", "The level (0/−1) is shallow: no deeper state of its hole was found by a search that began in PBEsol, and a hydrogen-like model with a calculated band mass of 0.71 free-electron masses binds it by roughly 0.025 eV.", "At a charge of −1, it has 4 La at 2.35 Å, where O had 4 La at 2.41 Å.", "Much of the conduction-band bottom lies on La, whose 4f levels r²SCAN misplaces, so the defect's levels are less sure than usual.", "With the Fermi level at the valence-band top, the formation energy is 4.11 eV at a charge of +1. By these runs that charge is never stable, and in a larger cell the defect may not keep it.", "N₂ and O₂ are taken as no richer than at 1000 K and 1 bar, and all else is at 0 K. With the Fermi level less than 0.30 eV below the conduction-band bottom its energy is below zero, so it would form until it had pushed the Fermi level back."]}, "run_times": {"this_property": ["Our DFT code, r²SCAN single point (8 atoms, 64 k-points): 4 s on 4 vCPUs (AMD EPYC).", "Our DFT code, HSE06 single point with band energies (8 atoms, 64 k-points, bands at 2 k-points): 66 s on 16 vCPUs (Intel Xeon).", "Our DFT code, r²SCAN single point with band energies (8 atoms, 147 k-points, bands at 4 k-points): 6 s on 4 vCPUs (AMD EPYC).", "Our DFT code, r²SCAN DFPT Γ-point phonons, permittivity and Born charges with their ground state (8 atoms, 100 k-points, further k-points of its own for the field's response): 32 s on 16 vCPUs (AMD EPYC).", "pydefect, finite-size charge corrections, 9 runs: 2 to 3 s each on 4 vCPUs, summing to 19 s.", "Our DFT code, r²SCAN single point, 3 runs (48 atoms, 1 k-point): from 30 s (charged cell) to 32 s on 4 vCPUs (Intel Xeon), summing to 92 s.", "Its runs, timed or not, include those on the perfect crystal, and any on an element, but not those behind its hull of competing phases."]}}